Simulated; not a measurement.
{"material": "amorphous Al₄₄Y₂₃Hf₁₉Ti₁₄ oxide", "nominal_atomic_percent": {"Al": 16.51, "Hf": 7.13, "O": 62.48, "Ti": 5.25, "Y": 8.63}, "how_its_cells_were_made": "The learned potential PET-MAD-S 1.6 cooled 6 melts of about 101 atoms (starting temperature 3200 to 4000 K) at 71 to 87 K/ps, with its pressure corrected to DFT's, to 45% of their starting temperature, and then to 300 K in a few ps. VASP, in r²SCAN+rVV10 without spin, then relaxed each glass's atoms and volume at 0 K. Springs kept the hot anions from pairing. So fast a quench leaves more disorder than a real glass has, and the composition may really crystallise or unmix.", "cell": "Number 2 of 6. One cell's values scatter about the glass's.", "atoms_in_the_cell": {"Al": 16, "Hf": 7, "O": 62, "Ti": 6, "Y": 8}, "structure": {"method": "A learned potential's quench, last relaxed in r²SCAN+rVV10 by our DFT code.", "cubic_cell_side_angstrom": 10.47, "positions_angstrom": {"Al": [[3.81, 4.68, 2.4], [8.44, 0.95, 8.29], [9.98, 2.31, 5.85], [7.65, 3.83, 6.57], [5.73, 0.01, 8.55], [10.04, 5.62, 5.88], [10.3, 1.54, 3.13], [0.38, 9.13, 2.07], [6.22, 4.97, 0.32], [1.12, 3.76, 1.87], [9.86, 9.23, 9.49], [5.29, 3.88, 5.27], [1.84, 3.98, 7.3], [6.16, 6.2, 3.18], [4.11, 1.42, 6.98], [7.63, 1.07, 0.69]], "Hf": [[3.55, 2.79, 9.77], [1.84, 10.23, 4.78], [6.47, 8.38, 0.21], [1.54, 5.61, 10.2], [1.67, 7.79, 7.65], [9.66, 5.97, 2.77], [9.11, 4.13, 9.7]], "O": [[0.34, 6.05, 4.35], [2.73, 0.49, 6.4], [8.11, 4.69, 8.1], [0.26, 10.23, 3.46], [9.16, 1.35, 1.65], [5.45, 5.18, 1.85], [3.25, 8.73, 4.46], [3.14, 0.92, 3.62], [4.4, 3.04, 3.06], [2.26, 4.15, 3.31], [3.27, 6.46, 2.66], [0.45, 2.8, 7.36], [8.98, 1.7, 4.38], [2.31, 7.34, 9.63], [8.03, 10.09, 7.1], [9.97, 3.75, 2.72], [2.04, 9.65, 8.36], [2.67, 4.63, 8.77], [4.86, 5.29, 4.31], [0.44, 3.47, 0.01], [10.18, 5.83, 9.47], [2.84, 4.13, 0.89], [5.38, 0.03, 6.78], [8.77, 2.13, 9.85], [2.77, 4.09, 5.78], [5.9, 4.37, 6.84], [9.28, 4.06, 5.73], [1.09, 1.9, 1.84], [6.28, 6.47, 9.84], [1.18, 8.47, 5.78], [4.71, 1.42, 8.69], [5.01, 9.13, 9.37], [7.78, 5.48, 3.44], [1.81, 1.32, 9.76], [3.94, 1.25, 0.8], [5.16, 4.03, 9.76], [6.22, 7.27, 7.25], [3.46, 7.05, 6.8], [5.73, 0.17, 3.58], [8.19, 2.15, 7.0], [6.88, 7.44, 1.94], [0.26, 9.8, 0.45], [10.2, 8.22, 8.09], [5.54, 7.79, 3.89], [4.74, 8.95, 1.46], [10.07, 0.41, 8.81], [8.29, 8.48, 9.81], [8.92, 6.89, 6.16], [6.47, 2.03, 1.65], [6.87, 3.16, 4.91], [9.76, 7.85, 2.36], [7.81, 9.38, 4.42], [2.14, 8.9, 1.94], [1.04, 5.68, 6.9], [2.8, 2.44, 7.79], [7.13, 0.47, 9.47], [7.26, 9.92, 1.41], [0.79, 5.58, 1.56], [1.02, 2.11, 4.57], [4.5, 2.31, 5.52], [7.9, 4.54, 0.71], [0.2, 0.49, 6.27]], "Ti": [[3.67, 8.2, 2.73], [4.77, 1.38, 2.41], [1.38, 0.95, 7.78], [6.74, 9.13, 3.02], [2.81, 2.68, 4.37], [0.13, 1.55, 0.2]], "Y": [[5.04, 8.41, 5.96], [7.86, 3.29, 2.95], [9.46, 9.0, 5.86], [8.18, 6.94, 8.19], [2.97, 9.72, 10.41], [7.06, 0.87, 5.37], [2.51, 6.07, 4.85], [4.87, 5.78, 8.14]]}}, "density": {"method": "The volume that VASP's r²SCAN+rVV10 gave after the learned potential's quench.", "known_error": "It was 4% from the measured density (root mean square) in 45 oxide glasses and dense films.", "g_per_cm3": 5.31}, "thermal_conductivity": {"method": "Calculated by the harmonic theory of Allen and Feldman, in r²SCAN+rVV10 without spin, by our plane-wave PAW DFT code. That relaxed the cell's atoms again at its volume, to 0.003 eV/Å, and found its force constants by perturbation theory, at 500 eV and Γ. They were interpolated to 4×4×4 wavevectors, with the long-ranged forces of the Born charges. A mode's diffusivity sums its couplings to the others by the heat flux, and we gave that sum's delta function a Gaussian's standard deviation of 1.3 meV, which is four spacings of the lower half of the modes. The modes have Bose–Einstein statistics, and the structure is frozen at every temperature. Anharmonicity, the long free paths of sound waves, any electrons' heat and a film's interfaces are left out.", "known_error": "It usually reads low, and it failed its check on films. For about 55 bulk oxide glasses at room temperature, it gave a median 0.8 of the measured value, and 0.65 to 1.1 for eight in ten. About a quarter of those were measured as diffusivities, which we multiplied by our own heat capacities. For 19 oxide and nitride films the median was 0.8 too, but that range was 0.5 to 1.6, and it predicted the changes between one laboratory's films no better than assuming none. In–Zn and In–Ga–Zn oxides read 0.45 to 0.75, and no oxide of Hf or Zr could be checked. Other temperatures are nearly unchecked, and the cold values can be much lower still, as Si₃N₄'s was at 100 K.", "at_300_k_w_per_m_k": 1.02, "along_x_y_and_z_at_300_k_w_per_m_k": [0.995, 0.969, 1.1], "by_temperature_w_per_m_k": {"100 K": 0.426, "150 K": 0.641, "200 K": 0.808, "250 K": 0.932, "300 K": 1.02, "400 K": 1.14, "500 K": 1.2, "600 K": 1.24}}, "dielectric_response": {"method": "Perturbation theory in r²SCAN+rVV10 by our DFT code, on a shifted 2×2×2 mesh, with the ions' part from the harmonic modes at Γ. One soft mode can dominate that part in a cell.", "known_error": "These weren't themselves checked against measurements. In 356 oxide cells both constants were a median 2% above those of a method in VASP, whose static constant erred by about 25% against measured oxides. That one was 1.6 to 1.8 times too high for five of nine films with much La or Zr, and only 0.4 to 0.6 of the four highest measured constants, those of Nb₂O₅, SrTa₂O₆, LaLuO₃ and a bismuth borate.", "electronic_dielectric_constant": 3.88, "static_dielectric_constant": 15.9, "mean_born_charges_e": {"Al": 2.96, "Hf": 4.78, "O": -2.23, "Ti": 4.43, "Y": 3.84}}, "run_times": ["r²SCAN+rVV10 relaxation, perturbation theory with a field and Allen–Feldman sums in our DFT code (99 atoms): 533 s on 16 vCPUs (AMD EPYC)."]}